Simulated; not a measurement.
{"formula": "Ca3Mn2Si4O14", "space_group": "C2/c", "property": "lattice thermal conductivity", "of": {"temperature_K": 300}, "method": {"name": "the phonons' Boltzmann equation with three-phonon, four-phonon and isotope scattering but none by spins, and wave-like tunnelling between branches, on forces from r²SCAN+U", "program": "The DFT code, phono3py 4.13 and FourPhonon 1.3, with our own scripts for the force constants", "known_error": "In our test of r²SCAN near 300 K on 44 crystals that are bonded in three dimensions, it lay typically 13% above single crystals' measured values and 50% above polycrystals', and one in ten was off by a factor of 2. None of those was a metal or a magnet, or held hydrogen."}, "notes": ["The conductivity is a mean over directions, for the perfect lattice as it is at 0 K, whether or not that survives to this temperature.", "The force constants were fitted to the forces in 70 randomly displaced supercells, with Born charges found by perturbation theory with PBEsol+U, on the crystal as relaxed in that, with a U of 3.9 eV on Mn.", "The forces are those of the ferromagnetic state that was calculated, at 0 K. Heat that the spins carry is left out, and so is their scattering of phonons. That scattering would lower the lattice's part, above all where the spins are disordered. In our test at 300 K, MnF₂, MnO and MnTe, and NiO and Fe₂O₃ with a U, came out at 0.7 to 1.4 times their measured conductivities, but Cr₂O₃ at 3.4 times.", "The strongest bonds set the cubic forces' share, which says little of a loosely held atom.", "The carriers' medians are weighted by the heat that each mode carries, and that of the free path needn't be the product of the other two. These medians follow whichever modes still carry the heat, so more scattering can raise them.", "Branches are counted from the lowest at each wavevector.", "The phonons' mesh has 90 wavevectors, and a listed mode's share of the heat is that of all its equivalent wavevectors together. The modes nearest Γ also stand for the longer waves that the mesh misses, so their shares, and those of the lowest frequencies, depend on the mesh. The four-phonon rates are sampled at random, so the lifetime and share of a mode that is scattered mostly that way can be far off.", "Tunnelling between branches is in the conductivity, and is left out of the shares of the heat and of the medians.", "An element's sites are numbered in the order in which the structure lists them.", "The heat capacity and the diffusivity too are the vibrations' alone.", "Wavevectors q are in the reciprocal axes of the conventional cell.", "The remaining notes are on the crystal's structure and ground state.", "The measured crystal that matches it was made under high pressure, and may be only metastable at normal pressure.", "In our tests on oxides, the gap in r²SCAN with a U missed measured ones by 0.5 eV on average, and was about as often too wide as too narrow.", "r²SCAN+U can choose the wrong magnetic order, or give one to a crystal that really has none."], "caution": "The crystal's structure or ground state is in some doubt; see the notes after the results.", "values": {"conductivity_W_per_m_K": 2.0, "conductivity_by_axis_W_per_m_K": {"a": 2.0, "b": 2.1, "c": 1.7}, "principal_conductivities_W_per_m_K": [1.7, 2.1, 2.1], "isotopically_pure_conductivity_W_per_m_K": 2.0, "conductivity_in_100_nm_grains_W_per_m_K": 1.8, "conductivity_by_axis_within_one_100_nm_grain_W_per_m_K": {"a": 1.9, "b": 2.0, "c": 1.6}, "frequency_below_which_heat_is_carried_in_100_nm_grains_cm-1": {"50%": 77, "90%": 337}, "percent_of_heat_by_the_lowest_three_branches_in_100_nm_grains": 52, "lattice_thermal_diffusivity_mm2_per_s": 0.83, "isochoric_heat_capacity_MJ_per_m3_K": 2.39, "heat_carriers": {"median_free_path_nm": 9.1, "median_speed_km_per_s": 2.8, "median_lifetime_ps": 2.6, "percent_of_heat_capacity_that_carries_half_the_heat": 0.75}, "frequency_below_which_heat_is_carried_cm-1": {"50%": 71, "90%": 313}, "percent_of_heat_by_frequency_cm-1": {"0 to 50": 19, "50 to 100": 42, "100 to 150": 13, "150 to 200": 6, "200 to 250": 5, "250 to 300": 3, "300 to 350": 2, "350 to 400": 1, "400 to 450": 1, "450 to 500": 1, "over 500": 4}, "percent_of_heat_by_branch": {"1": 14, "2": 28, "3": 16, "4": 2, "5": 2, "6": 1, "7 to 138": 38}, "modes_that_carry_the_most_heat": [{"branch": 3, "at": "q = (0, 1/5, 0)", "equivalent_wavevectors": 2, "frequency_cm-1": 57, "speed_km_per_s": 5.5, "lifetime_ps": 6.3, "percent_of_heat": 4.5}, {"branch": 3, "at": "q = (1/3, 0, 0)", "equivalent_wavevectors": 2, "frequency_cm-1": 55, "speed_km_per_s": 6.8, "lifetime_ps": 4.0, "percent_of_heat": 3.5}, {"branch": 2, "at": "q = (0, 0, 1/3)", "equivalent_wavevectors": 2, "frequency_cm-1": 55, "speed_km_per_s": 3.7, "lifetime_ps": 9.8, "percent_of_heat": 3.3}, {"branch": 3, "at": "q = (1/3, 0, −1/3)", "equivalent_wavevectors": 2, "frequency_cm-1": 77, "speed_km_per_s": 6.1, "lifetime_ps": 2.8, "percent_of_heat": 3.3}, {"branch": 2, "at": "q = (0, 1/5, 0)", "equivalent_wavevectors": 2, "frequency_cm-1": 31, "speed_km_per_s": 3.5, "lifetime_ps": 11, "percent_of_heat": 3.3}, {"branch": 2, "at": "q = (0, 1/5, 1/3)", "equivalent_wavevectors": 4, "frequency_cm-1": 63, "speed_km_per_s": 3.6, "lifetime_ps": 5.2, "percent_of_heat": 2.8}, {"branch": 2, "at": "q = (1/3, 1/5, −1/3)", "equivalent_wavevectors": 4, "frequency_cm-1": 54, "speed_km_per_s": 3.8, "lifetime_ps": 4.2, "percent_of_heat": 2.8}, {"branch": 1, "at": "q = (1/3, 0, 0)", "equivalent_wavevectors": 2, "frequency_cm-1": 25, "speed_km_per_s": 3.3, "lifetime_ps": 12, "percent_of_heat": 2.6}], "heat_capacity_weighted_anharmonic_linewidth_percent_of_frequency": 2.8, "cubic_forces_at_classical_thermal_displacements_percent_of_harmonic": 14, "four_phonon_percent_of_heat_carrying_phonons_scattering": 18, "tunnelling_percent_of_conductivity": 37}, "structure": {"cell": {"a": 16.909, "b": 7.645, "c": 10.04, "beta": 123.01}, "sites": [["Ca", "4e", 0, 0.342, 0.25], ["Ca", "8f", 0.1971, 0.0331, 0.459], ["Mn", "4a", 0, 0, 0], ["Mn", "4e", 0, 0.7859, 0.25], ["Si", "8f", 0.1265, 0.3414, 0.6452], ["Si", "8f", 0.1774, 0.2878, 0.1577], ["O", "8f", 0.0519, 0.4045, 0.6873], ["O", "8f", 0.0659, 0.0385, 0.7177], ["O", "8f", 0.0873, 0.2088, 0.4974], ["O", "8f", 0.1028, 0.1608, 0.0175], ["O", "8f", 0.1666, 0.4903, 0.0924], ["O", "8f", 0.1821, 0.289, 0.321], ["O", "8f", 0.2207, 0.2739, 0.8156]], "relaxed_in": "r²SCAN+U (U = 1.7 eV on Mn)", "starting_structure": "a measured one from the Crystallography Open Database"}, "ground_state": {"method": "r²SCAN+U", "program": "dft", "energy_above_hull_meV_per_atom": 7, "magnetic_order": "ferromagnetic", "kind_of_order_is_decided_in_this_method": false}, "notes_on_the_results": {"notes": ["The direction of the lowest principal value lies 7° from c.", "The conductivity would be 22% higher without four-phonon scattering, and unchanged in the relaxation-time approximation.", "Our own correction for the longest sound waves, which phono3py's mesh samples poorly, gives 11% of the conductivity.", "The grains' walls are taken to scatter every phonon. The conductivity in grains includes 0.74 W/(m K) of tunnelling, which was calculated again with the walls' scattering added to the modes' widths. The values by axis within one grain include tunnelling.", "Tunnelling isn't calculated again for the mean values without four-phonon scattering and with one isotope of each element, but is held at 0.74 W/(m K).", "By the fitted force constants, the lowest optical mode at Γ is 75 cm⁻¹, with 68% of its kinetic energy on Ca (63% on Ca1) and 24% on O; and the lowest mode of the waves that double the cell, at q = (0, 0, 1/2), is 50 cm⁻¹, with 40% of its kinetic energy on O, 29% on Ca (16% on Ca1 and 14% on Ca2), 18% on Si (10% on Si1) and 13% on Mn. A mode can be low because its atoms are heavy, so these shares needn't show which atom is held most loosely.", "A separate calculation of its harmonic spectrum, by frozen waves, found no imaginary mode at its own wavevectors.", "The remaining notes are on the crystal's structure and ground state.", "The magnetic order is undecided, since the lowest states are too close to rank with confidence."]}, "run_times": {"this_property": ["Drawing of randomly displaced supercells: 7 s on 4 vCPUs (AMD EPYC).", "r²SCAN+U single point, 74 runs (spin-polarised): from 26 s (138 atoms, 2 k-points) to 2.7 min (230 atoms, 4 k-points) on 16 vCPUs (AMD EPYC), summing to 80 min.", "PBEsol+U single point, 3 runs (46 atoms, spin-polarised): from 14 s (24 k-points) to 30 s (72 k-points) on 16 vCPUs (AMD EPYC), summing to 60 s.", "PBEsol+U search for the lowest filling of the orbitals (46 atoms, 9 k-points, spin-polarised, light settings): 55 s on 4 vCPUs (AMD EPYC).", "PBEsol+U relaxation (46 atoms, 24 k-points, spin-polarised, 7 steps): 27 s on 16 vCPUs (AMD EPYC).", "PBEsol+U single point with band energies, 2 runs (46 atoms, 72 k-points, spin-polarised): 27 s (bands at 27 k-points) and 64 s (bands at 47 k-points) on 16 vCPUs (AMD EPYC).", "PBEsol+U DFPT permittivity and Born charges with their ground state (46 atoms, 36 k-points, further k-points of its own for the field's response, spin-polarised): 3.2 min on 16 vCPUs (AMD EPYC).", "phono3py and FourPhonon, phonon Boltzmann transport with three-phonon scattering and randomly sampled four-phonon processes, after a fit of force constants to given forces (46 atoms, 90 three-phonon q-points): 20 min on 16 vCPUs (AMD EPYC).", "Together these used 28 vCPU-hours."]}}